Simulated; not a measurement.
{"formula": "SrMgF4", "space_group": "P2_1", "property": "relaxed structure and ground state", "method": {"name": "PBEsol", "program": "VASP 6.6.1", "in_general": "The crystal is relaxed with density functional theory in VASP, a plane-wave PAW code, using PBEsol, a GGA functional, with spin. DFT starts from a learned potential's guess (PET-MAD or PET-OMat) where that lies near the starting structure, and from the starting structure too where the guess goes far. A few collinear magnetic orders are tried wherever a moment survives, and the relaxation keeps the starting symmetry unless such an order lowers it. All this is at 0 K, for perfectly ordered crystals, without zero-point energy, spin–orbit coupling, a Hubbard U or long-range dispersion forces. VASP gives the energies, forces and stresses, and our own optimiser moves the atoms and the cell, with the stress corrected for the finite cutoff."}, "values": {"volume_Å3_per_atom": 13.22, "density_g_per_cm3": 3.93, "formation_energy_eV_per_atom": -3.724, "band_gap_eV": 6.75, "least_direct_gap_eV": 6.75, "magnetic_order": "none"}, "structure": {"cell": {"a": 7.506, "b": 16.865, "c": 7.782, "beta": 104.91}, "sites": [["Sr", "2a", 0.1555, 0, 0.1624], ["Sr", "2a", 0.1452, 0.6702, 0.6588], ["Sr", "2a", 0.1658, 0.3351, 0.665], ["Sr", "2a", 0.182, 0.6811, 0.1675], ["Sr", "2a", 0.211, 0.0186, 0.6827], ["Sr", "2a", 0.2304, 0.3552, 0.1824], ["Mg", "2a", 0.3272, 0.8603, 0.4564], ["Mg", "2a", 0.3277, 0.8576, 0.9558], ["Mg", "2a", 0.3317, 0.194, 0.9596], ["Mg", "2a", 0.3394, 0.1933, 0.4565], ["Mg", "2a", 0.339, 0.5252, 0.4622], ["Mg", "2a", 0.3431, 0.5259, 0.9588], ["F", "2a", 0.0891, 0.9205, 0.8707], ["F", "2a", 0.0954, 0.5849, 0.3851], ["F", "2a", 0.0981, 0.9253, 0.4289], ["F", "2a", 0.0991, 0.2597, 0.9279], ["F", "2a", 0.1132, 0.2611, 0.3739], ["F", "2a", 0.1108, 0.5899, 0.9145], ["F", "2a", 0.1603, 0.7656, 0.4282], ["F", "2a", 0.1705, 0.1003, 0.4008], ["F", "2a", 0.1705, 0.4339, 0.9016], ["F", "2a", 0.1788, 0.0982, 0.9394], ["F", "2a", 0.2133, 0.4256, 0.4477], ["F", "2a", 0.2119, 0.7555, 0.9091], ["F", "2a", 0.2709, 0.1917, 0.6911], ["F", "2a", 0.2742, 0.8595, 0.1933], ["F", "2a", 0.3351, 0.5495, 0.7095], ["F", "2a", 0.3469, 0.5054, 0.2111], ["F", "2a", 0.3828, 0.8722, 0.7192], ["F", "2a", 0.382, 0.2088, 0.2189], ["F", "2a", 0.4186, 0.974, 0.4536], ["F", "2a", 0.4225, 0.9693, 0.0061], ["F", "2a", 0.4283, 0.3069, 0.9486], ["F", "2a", 0.4338, 0.635, 0.4425], ["F", "2a", 0.4506, 0.2993, 0.5267], ["F", "2a", 0.452, 0.6308, 0.0428]], "relaxed_in": "PBEsol", "starting_structure": "a measured one from the Crystallography Open Database", "before_relaxation": {"space_group": "P2_1", "cell": {"a": 7.493, "b": 16.925, "c": 7.825, "beta": 105.04}, "sites": [["Sr", "2a", 0.1619, 0, 0.1651], ["Sr", "2a", 0.1635, 0.6701, 0.6649], ["Sr", "2a", 0.1692, 0.3342, 0.6655], ["Sr", "2a", 0.1836, 0.6773, 0.1689], ["Sr", "2a", 0.2084, 0.0159, 0.6802], ["Sr", "2a", 0.2217, 0.3509, 0.1805], ["Mg", "2a", 0.329, 0.8571, 0.4579], ["Mg", "2a", 0.3296, 0.8553, 0.9568], ["Mg", "2a", 0.3317, 0.1908, 0.9597], ["Mg", "2a", 0.3367, 0.1904, 0.4568], ["Mg", "2a", 0.3366, 0.5228, 0.4621], ["Mg", "2a", 0.3408, 0.523, 0.9577], ["F", "2a", 0.0934, 0.9186, 0.8749], ["F", "2a", 0.0952, 0.5835, 0.3906], ["F", "2a", 0.0993, 0.922, 0.4246], ["F", "2a", 0.1006, 0.2561, 0.9221], ["F", "2a", 0.1079, 0.2565, 0.3804], ["F", "2a", 0.1103, 0.5874, 0.9095], ["F", "2a", 0.1631, 0.7637, 0.4274], ["F", "2a", 0.1717, 0.0972, 0.4035], ["F", "2a", 0.1715, 0.4314, 0.9036], ["F", "2a", 0.1778, 0.0958, 0.9344], ["F", "2a", 0.2035, 0.4248, 0.4416], ["F", "2a", 0.2036, 0.7564, 0.9114], ["F", "2a", 0.2838, 0.1893, 0.6962], ["F", "2a", 0.2872, 0.8586, 0.1963], ["F", "2a", 0.3337, 0.5418, 0.7102], ["F", "2a", 0.3437, 0.5101, 0.2099], ["F", "2a", 0.3753, 0.867, 0.719], ["F", "2a", 0.3776, 0.2042, 0.2174], ["F", "2a", 0.4252, 0.97, 0.4613], ["F", "2a", 0.4286, 0.966, 0.0008], ["F", "2a", 0.4302, 0.3029, 0.9537], ["F", "2a", 0.4351, 0.6329, 0.4534], ["F", "2a", 0.4467, 0.297, 0.5192], ["F", "2a", 0.4481, 0.6293, 0.0251]]}}, "measured": ["Measured at 298 K: a = 7.493 Å, b = 16.925 Å, c = 7.825 Å and β = 105.04° (Ishizawa et al., Acta Crystallographica C, 2001; COD 2012071). The relaxed volume is 0.7% smaller. In the measured cell, the relaxed fractional coordinates put every atom within 0.14 Å of its measured place."], "notes_on_the_results": {"notes": ["Relaxed SrMgF₄: space group P2_1, 72 atoms in the primitive cell, 13.22 Å³ per atom, 3.93 g/cm³", "Neighbours: Sr1 and Sr3 have 9 F at 2.37 to 2.70 Å. Sr2 has 7 F at 2.37 to 2.58 Å [1 more F at 3.12 Å]. Sr4 has 9 F (7 at 2.43 to 2.60 and 2 at 2.97 to 3.08 Å) [1 more F at 3.19 Å]. Sr5 has 10 F at 2.47 to 3.21 Å [2 more F at 3.43 to 3.46 Å]. Sr6 has 10 F at 2.41 to 2.92 Å. Mg1, Mg2, Mg3, Mg4, Mg5 and Mg6 have 6 F at 1.92 to 2.05 Å [MgF₆ octahedron, angles 76 to 102°]. F1, F2, F3, F4, F5, F6, F7, F8 and F9 have 1 Mg at 1.99 to 2.04 Å and 3 Sr at 2.43 to 2.64 Å. F10 has 1 Mg at 1.96 Å and 3 Sr (1 at 2.44, 1 at 2.47 and 1 at 2.97 Å). F11 and F12 have 1 Mg at 1.92 Å and 2 Sr at 2.37 to 2.43 Å. F13 and F14 have 2 Mg at 1.98 to 2.02 Å (153 to 158° apart) and 2 Sr (1 at 2.52 to 2.54 and 1 at 2.95 to 3.08 Å). F15, F18, F22 and F24 have 2 Mg at 1.95 to 2.00 Å (137 to 156° apart) and 1 Sr at 2.46 to 2.70 Å. F16 has 2 Mg at 1.99 and 2.00 Å (160° apart) and 3 Sr (1 at 2.67, 1 at 3.19 and 1 at 3.21 Å). F17, F19, F20, F21 and F23 have 2 Mg at 1.94 to 2.05 Å (133 to 153° apart) and 2 Sr at 2.60 to 2.92 Å. The shortest Sr–Mg distance is 3.31 Å, Mg–Mg 3.67 Å and Sr–Sr 3.87 Å.", "Formation energy: −3.724 eV per atom, from fcc Sr (space group Fm-3m), hcp Mg (space group P6_3/mmc) and F₂ molecules.", "Magnetism: no moments survive from a start with parallel spins.", "Band gap (PBEsol): 6.75 eV, direct, at Γ."]}, "run_times": {"this_calculation": ["The learned potential PET-MAD, first guess at the structure, which DFT may not use (72 atoms): 14 s on 4 vCPUs (Intel Xeon).", "VASP, PBEsol single point, 2 runs (72 atoms): 21 min (6 k-points, spin-polarised, light settings) and 32 min (20 k-points) on 32 vCPUs (AMD EPYC).", "The learned potential PET-OMat, finite-difference Hessian to precondition DFT's relaxation (72 atoms): 33 s on 4 vCPUs (Intel Xeon).", "VASP, PBEsol relaxation (72 atoms, 6 k-points, 5 steps): 71 min on 32 vCPUs (AMD EPYC).", "VASP, PBEsol single point with band energies (72 atoms, 12 k-points, bands at 47 k-points): 68 min on 32 vCPUs (AMD EPYC).", "Together these used 103 vCPU-hours."]}}